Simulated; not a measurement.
{"material": "SnSe₂ on In₂Se₃-oct", "family": "stacked monolayers of unlike semiconductors", "design": {"first": "In2Se3-oct", "second": "SnSe2"}, "what": "The band offsets of one monolayer on another. The barrier for an electron is the second sheet's conduction edge less the first's, and for a hole the first's valence edge less the second's. Where a sheet's two faces are of different elements, the one named last faces the other sheet. A polar sheet's free structure may be given either way up. No sheet's stability was tested. Structures are Cartesian, in Å.", "method": "Each free sheet is relaxed in r²SCAN+rVV10 within its structure type, after a rough relaxation in PBEsol. Its band edges against the vacuum are HSE06's, with r²SCAN's shift by spin–orbit coupling. A slightly strained common cell, relaxed in r²SCAN+rVV10, adds the dipole that joining makes. It stands for a twisted or incommensurate stack, on which the spacing and binding depend. The sheets' mixing of states and screening of each other are left out, as are excitons, and an alloy is one ordered cell. All is in VASP, without spin polarisation.", "check_against_measurements": {"summary": "No barrier for electrons was scored against a measurement in this family. Five between dichalcogenides of Mo, W or Pt were missed by 0.07 eV on average (Baranowski 2017, Li 2021, Catanzaro 2023, Zhao 2024, Zhang 2025). The one that was found for another sheet, from MoS₂ into BN, is converted from two measurements for holes that disagree (Xing 2020, Huberich 2026), and the calculation is 1.3 eV under their mean. The barrier for holes failed its check, mostly through doubtful measurements that it missed by up to 2.8 eV, as from WSe₂ into SnS₂ (Zribi 2019). It was 0.4 to 0.5 eV too small into BN from three dichalcogenides (Ulstrup 2019, Sushko 2020, Magorrian 2022), and 0.4 too large from MoSe₂ into PbI₂ (Xiao 2020). From WS₂ into GaS it is 0.97 eV, against 0.58 for stoichiometric GaS and 0.92 for a sulphur-poor film (Lu 2021). The least change below is a guess from those misses. No binding energy was checked.", "properties": {"barrier for electrons": {"bar": "unchecked", "least_change_taken_as_resolved": "0.6 eV"}}, "failed": {"barrier for holes": "an error in a change of 1.12 eV, against a bar of 0.35 and 1.07 for predicting no change, mostly through three doubtful measurements among nine"}}, "caution": "Some of these results are doubtful; see the notes after them.", "first": {"name": "In2Se3-oct", "formula": "In2Se3", "structure_type": "the polar α form, whose octahedral In is nearer the other sheet for oct, and whose tetrahedral In for tet", "edges_against_the_facing_vacuum_eV": {"r2SCAN": {"valence": -6.705, "conduction": -5.499}, "HSE06": {"valence": -6.989, "conduction": -5.432}, "HSE06_with_spin_orbit_shift": {"valence": -6.934, "conduction": -5.43}}, "edges_in_this_cell's_zone": ["Γ", "Γ"], "gap_eV": 1.504, "least_direct_gap_eV": 1.504, "vacuum_rise_from_far_to_facing_side_eV": 1.433, "before_relaxing": {"symbols": ["Se", "In", "Se", "In", "Se"], "cell": [[4.0348, 0.0, 0.0], [-2.0174, 3.494239, 0.0], [0.0, 0.0, 20.217328]], "positions": [[0.0, 0.0, 7.0], [0.0, 2.329493, 8.199109], [0.0, 2.329493, 10.819109], [2.0174, 1.164746, 12.018218], [0.0, 0.0, 13.217328]]}, "relaxed": {"symbols": ["Se", "In", "Se", "In", "Se"], "cell": [[4.032916, 0.0, 0.0], [-2.016458, 3.492607, 0.0], [0.0, 0.0, 20.744168]], "positions": [[0.0, 0.0, 7.0], [-0.0, 2.328405, 8.237844], [-0.0, 2.328405, 10.748834], [2.016458, 1.164202, 12.42927], [0.0, 0.0, 13.744168]]}}, "second": {"name": "SnSe2", "formula": "SnSe2", "structure_type": "octahedra, like CdI₂", "edges_against_the_facing_vacuum_eV": {"r2SCAN": {"valence": -6.34, "conduction": -5.214}, "HSE06": {"valence": -6.574, "conduction": -5.08}, "HSE06_with_spin_orbit_shift": {"valence": -6.52, "conduction": -5.068}}, "edges_in_this_cell's_zone": ["Γ", "M"], "gap_eV": 1.452, "least_direct_gap_eV": 1.83, "vacuum_rise_from_far_to_facing_side_eV": -0.0, "before_relaxing": {"symbols": ["Se", "Sn", "Se"], "cell": [[3.7037, 0.0, 0.0], [-1.85185, 3.207498, 0.0], [0.0, 0.0, 16.922763]], "positions": [[-0.0, 2.138332, 7.0], [0.0, 0.0, 8.461381], [1.85185, 1.069166, 9.922763]]}, "relaxed": {"symbols": ["Se", "Sn", "Se"], "cell": [[3.819432, 0.0, 0.0], [-1.909716, 3.307725, 0.0], [0.0, 0.0, 17.158352]], "positions": [[-0.0, 2.20515, 7.0], [-0.0, 0.0, 8.579176], [1.909716, 1.102575, 10.158352]]}}, "alignment": "type II, with electrons in In₂Se₃-oct and holes in SnSe₂, 1.13 eV apart", "barriers_from_first_into_second_eV": {"electron": 0.321, "hole": -0.373}, "stack": {"principal_strains": [[-0.0071, -0.0071], [0.0073, 0.0073]], "spacing_A": 3.492, "rigid_binding_meV_per_A2": 12.37, "rise_of_second_sheet_by_the_dipole_eV": -0.041, "before_relaxing": {"symbols": ["Se", "In", "Se", "In", "Se", "Se", "In", "Se", "In", "Se", "Se", "In", "Se", "In", "Se", "Se", "In", "Se", "In", "Se", "Se", "In", "Se", "In", "Se", "Se", "In", "Se", "In", "Se", "Se", "In", "Se", "In", "Se", "Se", "In", "Se", "In", "Se", "Se", "In", "Se", "In", "Se", "Se", "In", "Se", "In", "Se", "Se", "In", "Se", "In", "Se", "Se", "In", "Se", "In", "Se", "Se", "Sn", "Se", "Se", "Sn", "Se", "Se", "Sn", "Se", "Se", "Sn", "Se", "Se", "Sn", "Se", "Se", "Sn", "Se", "Se", "Sn", "Se", "Se", "Sn", "Se", "Se", "Sn", "Se", "Se", "Sn", "Se", "Se", "Sn", "Se", "Se", "Sn", "Se", "Se", "Sn", "Se"], "cell": [[13.871151, 0.0, 0.0], [6.935575, 12.01277, 0.0], [0.0, 0.0, 27.17852]], "positions": [[3.467788, 6.006385, 7.0], [5.779646, 6.006385, 8.237844], [5.779646, 6.006385, 10.748834], [4.623716, 4.004257, 12.42927], [3.467788, 6.006385, 13.744168], [6.935575, 8.008513, 7.0], [9.247434, 8.008513, 8.237844], [9.247434, 8.008513, 10.748834], [8.091504, 6.006385, 12.42927], [6.935575, 8.008513, 13.744168], [10.403363, 10.010642, 7.0], [12.715222, 10.010642, 8.237844], [12.715222, 10.010642, 10.748834], [11.559292, 8.008513, 12.42927], [10.403363, 10.010642, 13.744168], [0.0, 0.0, 7.0], [2.311859, 0.0, 8.237844], [2.311859, 0.0, 10.748834], [8.091504, 10.010642, 12.42927], [0.0, 0.0, 13.744168], [3.467788, 2.002128, 7.0], [5.779646, 2.002128, 8.237844], [5.779646, 2.002128, 10.748834], [4.623717, 0.0, 12.42927], [3.467788, 2.002128, 13.744168], [6.935575, 4.004257, 7.0], [9.247434, 4.004257, 8.237844], [9.247434, 4.004257, 10.748834], [8.091504, 2.002128, 12.42927], [6.935575, 4.004257, 13.744168], [10.403363, 6.006385, 7.0], [12.715222, 6.006385, 8.237844], [12.715222, 6.006385, 10.748834], [11.559292, 4.004257, 12.42927], [10.403363, 6.006385, 13.744168], [13.87115, 8.008513, 7.0], [16.183009, 8.008513, 8.237844], [16.183009, 8.008513, 10.748834], [15.027079, 6.006385, 12.42927], [13.87115, 8.008513, 13.744168], [17.338938, 10.010642, 7.0], [5.779646, 10.010642, 8.237844], [5.779646, 10.010642, 10.748834], [4.623716, 8.008513, 12.42927], [17.338938, 10.010642, 13.744168], [6.935575, 0.0, 7.0], [9.247434, 0.0, 8.237844], [9.247434, 0.0, 10.748834], [15.027079, 10.010642, 12.42927], [6.935575, 0.0, 13.744168], [10.403363, 2.002128, 7.0], [12.715222, 2.002128, 8.237844], [12.715222, 2.002128, 10.748834], [11.559292, 0.0, 12.42927], [10.403363, 2.002128, 13.744168], [13.871151, 4.004257, 7.0], [2.311859, 4.004257, 8.237844], [2.311859, 4.004257, 10.748834], [1.155929, 2.002128, 12.42927], [13.871151, 4.004257, 13.744168], [15.781668, 9.718612, 20.17852], [17.382185, 11.258711, 18.599344], [15.248162, 11.87475, 17.020168], [14.714656, 6.022375, 20.17852], [16.315174, 7.562474, 18.599344], [14.18115, 8.178513, 17.020168], [13.647645, 2.326138, 20.17852], [15.248162, 3.866237, 18.599344], [13.114139, 4.482276, 17.020168], [12.047127, 8.794553, 20.17852], [13.647645, 10.334652, 18.599344], [11.513621, 10.950691, 17.020168], [10.980116, 5.098316, 20.17852], [12.580633, 6.638415, 18.599344], [10.44661, 7.254454, 17.020168], [9.913104, 1.402079, 20.17852], [11.513622, 2.942178, 18.599344], [9.379598, 3.558217, 17.020168], [8.312587, 7.870494, 20.17852], [9.913104, 9.410592, 18.599344], [7.779081, 10.026632, 17.020168], [7.245575, 4.174257, 20.17852], [8.846093, 5.714355, 18.599344], [6.712069, 6.330395, 17.020168], [6.178564, 0.47802, 20.17852], [7.779081, 2.018118, 18.599344], [5.645058, 2.634158, 17.020168], [4.578046, 6.946434, 20.17852], [6.178564, 8.486533, 18.599344], [17.915691, 9.102573, 17.020168], [3.511035, 3.250197, 20.17852], [5.111552, 4.790296, 18.599344], [16.84868, 5.406336, 17.020168], [9.379598, 11.566731, 20.17852], [4.044541, 1.094059, 18.599344], [1.910517, 1.710099, 17.020168], [19.516208, 10.642671, 20.17852], [0.31, 0.17, 18.599344], [12.047127, 0.786039, 17.020168]]}, "relaxed": {"symbols": ["Se", "In", "Se", "In", "Se", "Se", "In", "Se", "In", "Se", "Se", "In", "Se", "In", "Se", "Se", "In", "Se", "In", "Se", "Se", "In", "Se", "In", "Se", "Se", "In", "Se", "In", "Se", "Se", "In", "Se", "In", "Se", "Se", "In", "Se", "In", "Se", "Se", "In", "Se", "In", "Se", "Se", "In", "Se", "In", "Se", "Se", "In", "Se", "In", "Se", "Se", "In", "Se", "In", "Se", "Se", "Sn", "Se", "Se", "Sn", "Se", "Se", "Sn", "Se", "Se", "Sn", "Se", "Se", "Sn", "Se", "Se", "Sn", "Se", "Se", "Sn", "Se", "Se", "Sn", "Se", "Se", "Sn", "Se", "Se", "Sn", "Se", "Se", "Sn", "Se", "Se", "Sn", "Se", "Se", "Sn", "Se"], "cell": [[13.871151, 0.0, 0.0], [6.935575, 12.01277, 0.0], [0.0, 0.0, 27.408136]], "positions": [[3.468038, 6.006597, 7.000473], [5.779968, 6.006129, 8.252544], [5.779852, 6.005841, 10.760786], [4.625576, 4.002576, 12.440747], [3.473186, 6.014841, 13.761611], [6.935505, 8.008763, 7.00066], [9.247429, 8.007869, 8.252635], [9.247402, 8.008055, 10.761684], [8.090476, 6.006149, 12.442373], [6.936386, 8.012526, 13.774766], [10.403007, 10.01042, 7.000841], [12.71523, 10.010743, 8.252646], [12.715499, 10.010909, 10.760556], [11.556201, 8.008404, 12.439048], [10.398431, 10.006382, 13.772403], [0.00017, -1e-05, 7.001036], [2.312168, 0.00014, 8.252759], [2.312145, 0.000147, 10.762367], [8.090852, 10.010877, 12.443377], [0.00155, -8.1e-05, 13.776259], [3.467974, 2.00191, 7.000548], [5.780036, 2.002392, 8.252486], [5.780098, 2.002277, 10.761037], [4.623227, -0.000253, 12.442194], [3.471638, 2.004223, 13.773962], [6.935615, 4.004248, 7.0], [9.247228, 4.003958, 8.252459], [9.247126, 4.004113, 10.760818], [8.091621, 2.00271, 12.442582], [6.937786, 4.006584, 13.777994], [10.403199, 6.006149, 7.000336], [12.715112, 6.005964, 8.252608], [12.714945, 6.006246, 10.759841], [11.558274, 4.003113, 12.440552], [10.405047, 5.997879, 13.76993], [13.870918, 8.008412, 7.000602], [16.182908, 8.008686, 8.252634], [16.183045, 8.008502, 10.759711], [15.027747, 6.005064, 12.43585], [13.866554, 8.005518, 13.754914], [17.338915, 10.011067, 7.000614], [19.650498, 10.010626, 8.252738], [19.650611, 10.01049, 10.762056], [18.496321, 8.010027, 12.440055], [17.333172, 10.017219, 13.766683], [6.935367, -1.3e-05, 7.000227], [9.246956, 0.00045, 8.252525], [9.247262, 0.000446, 10.760842], [15.027206, 10.013215, 12.438243], [6.927351, 0.000427, 13.772505], [10.403501, 2.002126, 7.000232], [12.714926, 2.002297, 8.252646], [12.714764, 2.002378, 10.761555], [11.560154, 0.001479, 12.442407], [10.403256, 1.9989, 13.776479], [13.871545, 4.003928, 7.000584], [2.312399, 4.004459, 8.252607], [2.312136, 4.004257, 10.760539], [1.157115, 2.00023, 12.441794], [13.879652, 3.999382, 13.763605], [15.783832, 9.720639, 20.407696], [17.381365, 11.260207, 18.832474], [15.259778, 11.872977, 17.25987], [14.714598, 6.02182, 20.408136], [16.315394, 7.563851, 18.838351], [14.187442, 8.181716, 17.275633], [13.646517, 2.327021, 20.404104], [15.249018, 3.865667, 18.834649], [13.105345, 4.489861, 17.268961], [12.046685, 8.795005, 20.405793], [13.647691, 10.335913, 18.83537], [11.520813, 10.9559, 17.260063], [10.976662, 5.097925, 20.405052], [12.580581, 6.636674, 18.836886], [10.446477, 7.265802, 17.263667], [9.912233, 1.404794, 20.404235], [11.511928, 2.941136, 18.831711], [9.37722, 3.561883, 17.255233], [8.310195, 7.869081, 20.402734], [9.91202, 9.41064, 18.83018], [7.778878, 10.026486, 17.25579], [7.24613, 4.172839, 20.405355], [8.845908, 5.71272, 18.830808], [6.709851, 6.325371, 17.256723], [6.181012, 0.479115, 20.404532], [7.779184, 2.018631, 18.831235], [5.643243, 2.630647, 17.255735], [4.577975, 6.944138, 20.40519], [6.178489, 8.486417, 18.83052], [17.921707, 9.09321, 17.26559], [3.513283, 3.248363, 20.404119], [5.114332, 4.789896, 18.833254], [16.840273, 5.397465, 17.271307], [9.380918, 11.56616, 20.402176], [4.045845, 1.093904, 18.830516], [1.903942, 1.707285, 17.258465], [19.515024, 10.64408, 20.402849], [0.308505, 0.17036, 18.829075], [12.046824, 0.787919, 17.256229]]}}, "notes_on_the_results": {"warnings": ["One barrier is too near zero for this method to settle the type of alignment."]}, "run_times": ["r²SCAN+rVV10 relaxation of a free sheet in VASP, on 8×8 k-points, 2 runs (3 to 5 atoms): 211 to 721 s each on 16 vCPUs (AMD EPYC).", "r²SCAN and HSE06 bands of a free sheet in VASP, on 12×12 k-points, 2 runs (3 to 5 atoms): 139 to 525 s each on 16 vCPUs (Intel Xeon).", "r²SCAN bands of a free sheet with spin–orbit coupling in VASP, on 24×24 k-points, 2 runs (3 to 5 atoms): 206 to 746 s each on 16 vCPUs (AMD EPYC).", "r²SCAN+rVV10 search for the stack's spacing in VASP, on 2×2 k-points (99 atoms): 4,062 s on 60 vCPUs (Intel Xeon).", "r²SCAN+rVV10 relaxation of the stack in VASP, on 2×2 k-points (99 atoms): 2,508 s on 60 vCPUs (Intel Xeon).", "r²SCAN+rVV10 energy and dipole of the stack in VASP, on 2×2 k-points (99 atoms): 1,267 s on 60 vCPUs (Intel Xeon).", "r²SCAN+rVV10 energy and dipole of the stack's lower sheet in VASP, on 2×2 k-points (60 atoms): 677 s on 60 vCPUs (Intel Xeon).", "r²SCAN+rVV10 energy and dipole of the stack's upper sheet in VASP, on 2×2 k-points (39 atoms): 552 s on 60 vCPUs (AMD EPYC)."]}